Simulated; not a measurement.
{"formula": "Ta5Mo4Zn", "space_group": "P4/mmm", "property": "Bader charges", "method": {"name": "r²SCAN, with Bader's analysis of the density", "program": "our DFT code", "known_error": "In our tests on over 100 crystals, our DFT code's and VASP's mean charges of an element differed by 0.01 e in the median, and by about 0.3 e at most, in perchlorates, where our DFT code's match a calculation with all the electrons."}, "notes": ["Sites are numbered by element in the order of the structure's list, and are given only where an element's atoms differ by 0.05 e or more.", "A Bader charge is not an oxidation state: in a salt it's usually smaller, and in an alloy it also counts how the atoms share the space.", "Our own script averages the atoms' charges, and gives any maximum of the density on a bond between two like atoms of a non-metal or metalloid to those atoms.", "Electrons between the atoms, as in an electride, count as an atom's unless the density has a maximum there.", "The values leave out spin–orbit coupling."], "values": {"mean_charges_e": {"Ta": 0.6, "Mo": -0.58, "Zn": -0.68}, "charges_of_unlike_sites_e": {"Ta1": 0.57, "Ta2": 0.59, "Ta3": 0.63}, "mean_basin_volumes_Å3": {"Ta": 15.7, "Mo": 17.8, "Zn": 15.1}}, "structure": {"cell": {"a": 3.245, "c": 15.674}, "sites": [["Ta", "1a", 0, 0, 0], ["Ta", "2g", 0, 0, 0.2038], ["Ta", "2g", 0, 0, 0.4022], ["Mo", "2h", 0.5, 0.5, 0.1018], ["Mo", "2h", 0.5, 0.5, 0.3069], ["Zn", "1d", 0.5, 0.5, 0.5]], "relaxed_in": "r²SCAN", "starting_structure": "a calculated one from the Alexandria database"}, "ground_state": {"method": "r²SCAN", "program": "our DFT code", "energy_above_hull_meV_per_atom": 33, "magnetic_order": "none"}, "run_times": {"this_property": ["Our DFT code, r²SCAN single point with Bader charges (10 atoms, 512 k-points): 44 s on 4 vCPUs (AMD EPYC)."]}}